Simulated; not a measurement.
{"material": "amorphous SiO₂/largely crystalline HfO₂ with an oxide layer of Pa", "family": "dipole layers between amorphous silica and largely crystalline hafnia", "design": {"dopant": "Pa", "codopant": null, "share": 50}, "added_cations_1e14_per_cm2": {"Pa": 7.26}, "method": "Learned potentials made this structure. NEP89 quenched the two films, and PET-MAD relaxed them, and then, with every mass set to 25 u, melted the middle of the stack at 5000 K, held it at 3200 K for 4.5 ps, cooled it to 1400 K in 9 ps and then to 100 K, and relaxed it. r²SCAN at 500 eV (PAW, Γ point, dipole correction) then relaxed it for up to 12 steps, towards 0.12 eV/Å. Atoms tagged 0 stayed where the potentials put them, and those tagged 2 moved as one body. The undoped stacks' and crystalline oxides' values were calculated beforehand in the DFT code, with the same PAW files. A threshold shift is the vacuum step of a blank, which is the same stack with a layer of HfO₂, less this stack's.", "check_against_measurements": "This method missed its check: for six elements, differences between mean shifts were 0.32 V off, where 0.25 was allowed and predicting no change gives 0.44. That supports a large change's direction, and not its size. The other quantities are unchecked. No measured shift was compared for Pa.", "limits": "There is no silicon channel, gate metal or fixed charge, and the layer was put at the interface by hand. The potentials have no explicit long-range electrostatics. PET-MAD's energies favour large dipoles more than r²SCAN's do, so it probably exaggerates differences between layers. The slab's free faces can set its gap. The melt's height is fixed by an assumed volume for each oxide, which the added thickness mostly repeats.", "note": "This is one small glass. Its step scatters from glass to glass by 0.6 to 1.2 V, depending on the layer, so only the mean of many is a prediction. A state's shares are as the DFT code divides it among the atoms, and another division would give other shares.", "zero_of_the_shifts": "The blank only adds HfO₂ to HfO₂, which should shift nothing, yet its vacuum step lies 0.26 ± 0.05 V from that of the stack with no layer, for an unknown cause. So the zero of these shifts is unsure by about that much, and those from the blank were mostly more negative than the measured ones.", "threshold_shift_of_all_cells_V": {"mean": -0.263, "standard_error": 0.056, "cells": 127, "mean_from_the_stack_with_no_layer": 0.001}, "r2SCAN": {"vacuum_step_hafnia_less_silica_eV": -0.97, "slab_gap_eV": 2.893, "highest_filled_state_shares": {"O": 0.9, "Si": 0.01, "Hf": 0.02, "Pa": 0.07}, "lowest_empty_state_shares": {"O": 0.12, "Si": 0.0, "Hf": 0.0, "Pa": 0.87}, "threshold_shift_V": -0.133, "largest_force_left_eV_per_angstrom": 0.171, "dopants": {"Pa": {"effective_coordination_number": 5.25, "oxygen_bond_angstrom": 2.169, "share_of_its_oxygens_on_Si": 0.18, "share_of_its_oxygens_on_Hf": 0.61}}, "Si_O_Si_bridges": 44, "oxygens_on_one_Si": 8, "O_O_bonds": 0}, "structure_from_the_learned_potentials": {"cell_angstrom": [10.5, 10.5, 30.0], "elements": "O Si O Si O O Si Si O Si O Si O O O O Si O O O O Si Si O O O Si O O O O O Si O O O O Si O O O O Si O O Si Si Si O O O Si O O Si O O O O O O Si Si O O O O O Si Si Si Si O O O O O Hf O Hf O Hf O O O O Hf O O O Hf O O O Hf Hf O O O O O Hf O O O Hf O O O O O Hf Hf Hf Hf Hf Hf O O Hf O O O O Hf Hf O Hf O O Hf O Hf O O O O Hf Hf Hf O O O O Pa O O Pa O Pa Pa O O Pa Pa Pa O O O O O O O O O O O O O O O Pa", "tags": "1100011110000011101010000110011010101000100101000000110010011111111111001212111211112212122112111112212212221221121221222122121222221111221212111111111111111111111111111111", "positions_angstrom": [[3.219, 0.064, 12.735], [6.719, 1.186, 10.662], [5.775, 4.204, 5.592], [0.482, 7.724, 6.235], [7.397, 4.171, 7.602], [2.824, 3.796, 9.994], [3.764, 1.032, 11.576], [2.424, 9.157, 12.758], [3.644, 5.063, 12.258], [7.151, 4.893, 6.155], [1.87, 5.605, 8.471], [2.647, 4.184, 8.481], [4.549, 8.046, 6.493], [10.038, 4.964, 7.467], [6.826, 2.475, 9.667], [5.662, 5.654, 10.716], [5.763, 7.052, 9.916], [0.224, 9.252, 5.691], [7.269, 7.787, 9.981], [6.677, 8.81, 7.606], [5.372, 1.247, 11.555], [1.114, 0.074, 6.144], [10.056, 5.0, 5.836], [2.691, 8.866, 8.396], [0.391, 0.531, 7.512], [1.206, 4.536, 12.051], [2.675, 3.962, 11.565], [0.072, 7.45, 7.811], [1.223, 1.496, 5.362], [10.289, 5.696, 10.01], [3.016, 2.938, 20.064], [8.544, 4.627, 5.331], [3.269, 9.093, 9.93], [0.797, 4.043, 5.355], [0.004, 0.918, 12.143], [3.434, 2.932, 5.646], [6.865, 10.328, 9.782], [5.918, 7.465, 7.124], [4.088, 4.281, 7.746], [10.306, 6.548, 5.353], [3.112, 2.675, 15.022], [8.363, 1.619, 7.697], [0.286, 5.98, 8.491], [9.594, 3.392, 11.262], [2.669, 10.062, 6.197], [5.266, 5.446, 12.29], [9.507, 0.617, 8.319], [7.537, 9.067, 8.952], [5.611, 6.534, 8.416], [2.092, 7.518, 6.183], [8.942, 9.605, 8.424], [4.738, 3.371, 6.549], [7.98, 1.34, 11.678], [9.836, 1.268, 9.743], [7.131, 2.637, 8.086], [1.788, 3.089, 7.609], [6.741, 9.235, 16.811], [5.706, 2.26, 7.319], [6.842, 6.506, 6.187], [5.935, 4.269, 13.144], [3.028, 2.438, 11.984], [9.488, 1.784, 11.225], [3.864, 8.585, 15.28], [4.64, 8.216, 10.147], [7.296, 5.887, 14.93], [2.325, 8.622, 11.2], [3.46, 0.214, 10.167], [6.737, 9.312, 13.715], [10.044, 10.128, 13.04], [10.156, 4.907, 11.45], [1.808, 2.898, 5.971], [3.081, 8.616, 6.831], [4.448, 7.823, 18.487], [2.107, 8.981, 24.665], [8.929, 2.606, 20.792], [5.607, 8.979, 24.661], [4.198, 10.149, 15.534], [0.555, 6.782, 20.581], [9.335, 7.947, 20.463], [3.858, 2.581, 24.227], [10.357, 0.561, 18.789], [3.885, 1.251, 20.489], [8.337, 1.088, 16.579], [5.501, 2.651, 20.489], [3.86, 4.051, 22.836], [7.359, 4.05, 22.845], [5.775, 4.22, 19.113], [2.116, 6.538, 24.609], [7.406, 8.092, 18.9], [0.357, 4.054, 22.848], [7.357, 2.577, 24.232], [10.037, 3.274, 17.687], [2.161, 5.455, 21.016], [9.107, 6.537, 24.616], [3.858, 6.864, 20.454], [0.233, 1.396, 20.592], [4.368, 0.392, 18.625], [2.056, 0.424, 20.966], [3.886, 5.439, 18.948], [2.111, 3.729, 24.657], [7.361, 1.324, 22.645], [3.986, 6.399, 17.034], [3.866, 6.579, 22.651], [0.35, 1.328, 22.65], [2.051, 2.138, 17.501], [5.61, 5.168, 23.133], [0.355, 9.299, 22.851], [7.36, 6.577, 22.654], [0.278, 5.62, 18.984], [3.856, 9.299, 22.844], [9.105, 3.728, 24.665], [9.133, 4.09, 19.371], [5.856, 4.328, 15.147], [3.859, 7.83, 24.238], [5.689, 9.321, 19.145], [0.357, 7.832, 24.245], [9.107, 5.169, 23.141], [2.16, 7.898, 20.265], [5.608, 1.285, 24.597], [7.357, 7.829, 24.241], [3.856, 1.324, 22.645], [9.14, 0.085, 21.03], [7.359, 9.296, 22.847], [5.609, 6.535, 24.611], [9.019, 9.53, 19.222], [0.356, 2.581, 24.235], [5.722, 5.41, 20.875], [5.608, 10.413, 23.128], [0.359, 6.58, 22.659], [9.105, 8.98, 24.669], [2.106, 10.416, 23.134], [5.605, 3.727, 24.658], [7.448, 6.788, 20.553], [7.391, 3.019, 18.888], [4.528, 3.201, 17.757], [9.078, 5.415, 21.044], [2.106, 1.289, 24.602], [9.106, 10.416, 23.135], [7.228, 1.604, 20.469], [2.11, 5.17, 23.135], [5.801, 6.887, 12.823], [9.103, 1.286, 24.608], [0.931, 10.336, 16.064], [2.164, 5.3, 16.89], [7.518, 7.086, 16.774], [7.55, 5.52, 18.963], [9.384, 6.337, 16.717], [7.858, 7.437, 13.176], [5.633, 7.982, 20.723], [1.949, 4.446, 14.827], [4.019, 1.576, 16.602], [9.229, 5.825, 12.396], [0.93, 9.301, 13.415], [1.959, 4.101, 18.777], [0.049, 1.522, 16.646], [0.346, 7.881, 15.968], [9.122, 8.983, 12.331], [5.904, 2.323, 15.499], [2.679, 7.961, 16.283], [0.533, 3.283, 20.084], [5.073, 7.595, 15.716], [9.812, 8.738, 17.538], [5.833, 5.361, 17.068], [5.578, 0.083, 20.965], [4.043, 5.189, 15.137], [0.425, 3.231, 15.015], [8.726, 8.207, 15.055], [7.335, 0.142, 19.076], [0.851, 6.413, 14.65], [3.284, 8.251, 13.779], [9.295, 0.279, 14.306], [7.291, 0.056, 15.234]]}, "structure_after_r2SCAN": {"cell_angstrom": [10.5, 10.5, 30.0], "elements": "O Si O Si O O Si Si O Si O Si O O O O Si O O O O Si Si O O O Si O O O O O Si O O O O Si O O O O Si O O Si Si Si O O O Si O O Si O O O O O O Si Si O O O O O Si Si Si Si O O O O O Hf O Hf O Hf O O O O Hf O O O Hf O O O Hf Hf O O O O O Hf O O O Hf O O O O O Hf Hf Hf Hf Hf Hf O O Hf O O O O Hf Hf O Hf O O Hf O Hf O O O O Hf Hf Hf O O O O Pa O O Pa O Pa Pa O O Pa Pa Pa O O O O O O O O O O O O O O O Pa", "tags": "1100011110000011101010000110011010101000100101000000110010011111111111001212111211112212122112111112212212221221121221222122121222221111221212111111111111111111111111111111", "positions_angstrom": [[3.408, 0.034, 12.761], [6.792, 1.196, 10.661], [5.775, 4.204, 5.592], [0.482, 7.724, 6.235], [7.397, 4.171, 7.602], [2.937, 3.795, 9.981], [3.842, 1.016, 11.566], [2.668, 9.101, 12.801], [3.812, 4.917, 12.353], [7.151, 4.893, 6.155], [1.87, 5.605, 8.471], [2.647, 4.184, 8.481], [4.549, 8.046, 6.493], [10.038, 4.964, 7.467], [6.874, 2.491, 9.673], [5.685, 5.629, 10.716], [5.815, 7.031, 9.918], [0.224, 9.252, 5.691], [7.315, 7.765, 9.95], [6.677, 8.81, 7.606], [5.435, 1.286, 11.529], [1.114, 0.074, 6.144], [10.056, 5.0, 5.836], [2.691, 8.866, 8.396], [0.391, 0.531, 7.512], [1.347, 4.573, 11.988], [2.777, 3.931, 11.549], [0.072, 7.45, 7.811], [1.223, 1.496, 5.362], [10.298, 5.646, 10.003], [3.663, 2.677, 20.281], [8.544, 4.627, 5.331], [3.335, 9.079, 9.92], [0.797, 4.043, 5.355], [0.115, 0.786, 12.07], [3.434, 2.932, 5.646], [6.885, 10.332, 9.786], [5.918, 7.465, 7.124], [4.088, 4.281, 7.746], [10.306, 6.548, 5.353], [4.256, 2.902, 15.202], [8.363, 1.619, 7.697], [0.286, 5.98, 8.491], [9.748, 3.323, 11.33], [2.669, 10.062, 6.197], [5.44, 5.35, 12.315], [9.507, 0.617, 8.319], [7.537, 9.067, 8.952], [5.611, 6.534, 8.416], [2.092, 7.518, 6.183], [8.942, 9.605, 8.424], [4.738, 3.371, 6.549], [8.068, 1.307, 11.662], [9.883, 1.282, 9.718], [7.131, 2.637, 8.086], [1.788, 3.089, 7.609], [7.147, 9.04, 17.054], [5.706, 2.26, 7.319], [6.842, 6.506, 6.187], [6.161, 4.143, 13.106], [3.062, 2.396, 11.988], [9.588, 1.721, 11.229], [4.277, 8.475, 15.324], [4.721, 8.231, 10.118], [7.61, 5.726, 14.898], [2.49, 8.573, 11.248], [3.503, 0.202, 10.168], [7.083, 9.124, 13.908], [10.261, 9.998, 13.011], [10.285, 4.858, 11.451], [1.808, 2.898, 5.971], [3.081, 8.616, 6.831], [5.07, 7.627, 18.559], [2.819, 8.671, 24.718], [9.67, 2.313, 20.849], [6.319, 8.669, 24.714], [4.631, 10.044, 15.588], [1.207, 6.49, 20.64], [10.011, 7.658, 20.562], [4.57, 2.272, 24.28], [11.076, 0.255, 18.82], [4.593, 0.983, 20.577], [9.09, 0.528, 16.827], [6.195, 2.382, 20.577], [4.572, 3.741, 22.889], [8.071, 3.74, 22.898], [6.44, 3.955, 19.224], [2.828, 6.228, 24.663], [8.115, 7.82, 18.949], [1.069, 3.744, 22.902], [8.068, 2.267, 24.285], [10.492, 2.998, 17.571], [2.84, 5.145, 21.037], [9.818, 6.227, 24.67], [4.543, 6.64, 20.547], [0.962, 1.066, 20.631], [5.055, 0.167, 18.685], [2.778, 0.116, 21.022], [4.576, 5.246, 19.026], [2.823, 3.42, 24.71], [8.073, 1.015, 22.699], [4.523, 6.302, 17.088], [4.577, 6.269, 22.704], [1.062, 1.018, 22.704], [2.699, 1.939, 17.454], [6.322, 4.858, 23.186], [1.067, 8.99, 22.904], [8.072, 6.268, 22.708], [0.991, 5.286, 19.06], [4.568, 8.989, 22.898], [9.817, 3.418, 24.718], [9.831, 3.783, 19.401], [6.121, 4.028, 15.112], [4.57, 7.52, 24.291], [6.395, 9.082, 19.152], [1.069, 7.523, 24.298], [9.819, 4.859, 23.194], [2.817, 7.613, 20.363], [6.32, 0.975, 24.65], [8.069, 7.52, 24.294], [4.568, 1.014, 22.698], [9.894, -0.224, 21.083], [8.071, 8.987, 22.9], [6.321, 6.225, 24.664], [9.722, 9.244, 19.288], [1.068, 2.271, 24.288], [6.425, 5.119, 20.951], [6.32, 10.103, 23.181], [1.071, 6.27, 22.712], [9.817, 8.671, 24.722], [2.818, 10.107, 23.187], [6.317, 3.417, 24.711], [8.13, 6.517, 20.597], [8.06, 2.768, 19.003], [5.101, 2.945, 18.005], [9.752, 5.112, 21.063], [2.817, 0.979, 24.655], [9.818, 10.107, 23.188], [7.937, 1.338, 20.571], [2.822, 4.86, 23.188], [6.021, 6.768, 12.842], [9.815, 0.976, 24.661], [1.361, 10.005, 16.032], [2.847, 5.055, 16.977], [8.014, 6.703, 16.882], [8.161, 5.281, 18.935], [9.828, 6.059, 16.666], [8.064, 7.298, 13.332], [6.338, 7.694, 20.755], [2.624, 4.375, 14.873], [4.676, 1.378, 16.754], [9.395, 5.763, 12.436], [1.164, 9.215, 13.422], [2.766, 3.886, 18.932], [0.632, 1.303, 16.69], [0.851, 7.782, 15.949], [9.337, 8.819, 12.396], [6.594, 2.013, 15.725], [3.146, 7.816, 16.366], [1.191, 2.868, 19.844], [5.521, 7.537, 15.753], [10.618, 8.261, 17.754], [6.307, 5.105, 17.023], [6.272, -0.193, 21.027], [4.505, 5.342, 15.052], [1.337, 2.905, 15.036], [9.041, 8.076, 15.245], [8.055, -0.121, 19.209], [1.417, 6.241, 14.741], [3.562, 8.246, 13.849], [9.599, 0.184, 14.317], [7.805, -0.226, 15.473]]}, "run_times": ["melt and quench of 2 cells with the learned potential PET-MAD, 64 runs (172 atoms): 2,159 to 5,336 s each on 4 vCPUs (AMD EPYC, Intel Xeon).", "r²SCAN relaxation, 128 runs (172 atoms): 265 to 5,356 s each on 16 vCPUs (AMD EPYC, Intel Xeon).", "HSE06 single point, 4 runs (172 atoms): 489 to 1,378 s each on 16 vCPUs (AMD EPYC, Intel Xeon)."]}